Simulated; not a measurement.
{"step": "CH3CHCH* → CH3CCH* + H*", "face": "Al₃Sc(111)", "about": "Part of a network of reactions for the thermal atomic layer deposition of Al3Sc on itself. The slab was cut from the crystal at rev-vdW-DF2's lattice (a = 4.094 Å), and is 7.3 Å thick, with its lowest 50% of atoms held and Al and Sc outermost. In rev-vdW-DF2 it had the lowest surface energy of 9 endings of 5 low-index faces that aren't polar, each in its smallest cell, at chemical potentials midway between those of the film's equilibria with its two neighbouring solids. In rev-vdW-DF2's tests of this slab with Cl, CO and an adatom, a finer k-mesh than the energies' moved an energy of adsorption by up to 0.03 eV (2.3%), a wider cell (where the site was the same) by 0.04 eV (2.8%), and more held layers by 0.11 eV (7.6%), where the percentages are of those energies' mean size.", "method": "Plane-wave PAW DFT in our DFT code. rev-vdW-DF2 made the structures and vibrations, from starts that learned potentials proposed, and r²SCAN+rVV10, optB88-vdW and RPBE are single points on those structures. optB88-vdW is close kin to rev-vdW-DF2, so their agreement shows little, and RPBE has no dispersion, so it binds large fragments too weakly. A star marks what is adsorbed. Each fragment is alone in its cell on a clean face, where a film that grows is crowded and rough. Energies are electronic, with no zero-point energy unless they say so. The slab is Al48Sc16, with its lowest 32 atoms held, in a cell of 1.16 nm² by 25 Å, with a dipole correction. Its k-mesh is 2×2 shifted for structures and 3×3 shifted for energies, which are extrapolated from a Gaussian smearing of 0.2 eV. Each energy had a search for lower electronic states. rev-vdW-DF2's also tested for a magnet, and the other methods have spin only where it found one. Wavenumbers are with the slab held still, so by the reduced mass the stretch of a bond to one of its atoms is too low, by up to about half where that atom is much the lighter. Reactants and products are each at their lowest found, and apart, from runs that aren't among those timed here. Atoms count as bonded within 1.22 times the sum of their covalent radii plus 0.1 Å, and hollows of different stacking aren't told apart.", "search": "The learned potential PET-MAD began 18 scans and 40 guesses with the bonds half made, and refined the lowest, which it also tried at 24 other places. Another learned potential climbed from 32 copies of the lowest tops. DFT tried 2 of the lowest paths, and a lower one may exist. Moves between sites and conformers are taken to be faster than the step. One calculator jumped between all these structures, which is the likely cause of any warning on its trajectory's energy.", "known_errors": ["Against 15 barriers of small molecules on Ru, Rh, Ir and NiAl, derived from measurements (three are those of functionals that match molecular beams, one of them RPBE), the mean absolute error was 0.41 eV (46% of the mean size) in rev-vdW-DF2, 0.50 (55%) in r²SCAN+rVV10, 0.35 (39%) in optB88-vdW and 0.16 (18%) in RPBE. On average rev-vdW-DF2 put the 7 from the gas 0.56 eV (77%) too low, the 5 splittings on the surface 0.29 eV (31%) too low and the 3 recombinations 0.28 eV (22%) too high. In rev-vdW-DF2, 29 differences between them of over 0.2 eV (0.87 on average) were 58% off, and 86% had the right sign. So rev-vdW-DF2 missed our pass mark (0.2 eV and 25%, with differences under 50% off and 85% right in sign). RPBE met it. Trends between faces are barely tested. No measured case had a halogen, a precursor or a large ligand, or was on Mo or a silicide.", "A random 162 steps were searched again on PET-MAD alone, about three times as hard and from another seed. In rev-vdW-DF2 its top was over 0.1 eV lower (about 14% of a typical barrier) in 24, and that much higher in 11. Only 10 of the lower ones were converged saddles that lead to the products, and those were at most 0.5 eV lower.", "As a test of the program alone, VASP made r²SCAN+rVV10 single points on the same structures for 1099 steps of smaller fragments without spin. Its barriers differed from our DFT code's by a mean 0.004 eV (0.6% of their mean size), and by at most 0.03."], "outcome": "The top is a saddle that was converged on DFT's forces, with a negative curvature along its mode. DFT relaxations from its two sides gave the structures before and after it. Those could stop at 0.05 eV/Å, so either may be a shelf and no true minimum.", "top_above_the_reactants_eV": {"rev-vdW-DF2": 0.43, "r²SCAN+rVV10": 0.44, "optB88-vdW": 0.46, "RPBE": 0.65, "range": "0.22 eV, 44% of their mean size (0.03 eV without RPBE)"}, "reaction_energy_eV": {"rev-vdW-DF2": -0.3, "r²SCAN+rVV10": -0.35, "optB88-vdW": -0.33, "RPBE": -0.11, "range": "0.24 eV, 88% of their mean size (0.05 eV without RPBE)", "signs": "agree"}, "rates": {"about": "By transition-state theory, at kT/h over the highest in free energy of the top and the two sides, with no tunnelling, diffusion or count of equivalent paths. Where two fragments meet, a constant is per site, and is to be multiplied by both coverages. The adsorbate's atoms vibrate harmonically on a rigid slab, with imaginary modes and those under 50 cm⁻¹ raised to that, which understates the entropy of what is loosely bound.", "°C": [200, 300, 400], "forward": {"rev-vdW-DF2_zero_point_change_to_the_top_eV": -0.14, "rev-vdW-DF2_prefactor_over_the_top_at_300_°C_per_s": "6.1e+11", "log10_rate_constant_per_s": {"rev-vdW-DF2": [8.7, 9.3, 9.7], "r²SCAN+rVV10": [8.6, 9.2, 9.6], "optB88-vdW": [8.4, 9.0, 9.5], "RPBE": [6.4, 7.4, 8.1], "range": [2.3, 1.9, 1.6], "range_without_RPBE": [0.3, 0.3, 0.2]}}, "backward": {"rev-vdW-DF2_zero_point_change_to_the_top_eV": -0.02, "rev-vdW-DF2_prefactor_over_the_top_at_300_°C_per_s": "3.9e+12", "log10_rate_constant_per_s": {"rev-vdW-DF2": [5.0, 6.3, 7.3], "r²SCAN+rVV10": [4.3, 5.8, 6.8], "optB88-vdW": [4.3, 5.8, 6.8], "RPBE": [4.6, 6.1, 7.0], "range": [0.7, 0.5, 0.5], "range_without_RPBE": [0.7, 0.5, 0.5]}}}, "in_rev-vdW-DF2": {"apart": {"CH3CHCH*": "C to 1 Al and 1 Sc; C to 1 Sc", "CH3CCH*": "C to 1 Al and 1 Sc (×2)", "H*": "H to 2 Al and 1 Sc"}, "along_the_path": {"before": {"eV_against_the_top_on_the_structures_mesh": -0.38, "parting_C3–H4_Å": 1.14, "bonded": "C to 2 Al and 1 Sc; C to 1 Al and 1 Sc; H to 1 Sc"}, "top": {"eV_against_the_top_on_the_structures_mesh": 0.0, "parting_C3–H4_Å": 1.42, "bonded": "C to 1 Al and 1 Sc (×2); H to 1 Al and 1 Sc"}, "after": {"eV_against_the_top_on_the_structures_mesh": -0.66, "parting_C3–H4_Å": 2.87, "bonded": "C to 1 Al and 1 Sc (×2); H to 2 Al and 1 Sc"}}, "at_the_top": {"bonds_to_the_slab_Å": {"C1–Al(s)": [2.0], "C1–Sc(s)": [2.35], "C3–Al(s)": [2.08], "C3–Sc(s)": [2.42], "H4–Sc(s)": [1.96], "H4–Al(s)": [2.02]}, "own_bonds_Å": {"C1–H2": 1.1, "C1–C3": 1.42, "C3–C5": 1.52, "C5–H6": 1.1, "C5–H7": 1.1, "C5–H8": 1.1}, "bader_charge_e": -1.89, "bader_charges_e": {"C1": -0.92, "H2": 0.01, "C3": -0.66, "H4": -0.36, "C5": 0.04, "H6": 0.01, "H7": -0.01, "H8": 0.01}, "work_function_eV": {"clean": 4.43, "with_it": 4.24}, "d_band_centre_of_the_bonded_atoms_when_clean_eV": 1.95, "largest_move_of_a_slab_atom_Å": 0.17, "wavenumbers_cm-1": "755i 135 147 215 226 315 348 403 573 654 796 928 999 1018 1125 1254 1347 1420 1423 1435 2914 2932 2978 2996", "structure_Å": "C1 0.00 0.00 1.51; H2 0.60 0.20 2.41; C3 -1.41 0.00 1.59; H4 -2.11 1.15 1.15; C5 -2.11 -0.10 2.94; H6 -1.67 0.61 3.66; H7 -3.19 0.10 2.86; H8 -1.97 -1.11 3.35; Sc(s) -0.68 1.54 -0.13; Al(s) 0.91 -0.93 -0.01; Al(s) -2.19 -1.06 -0.02; Al(s) -3.62 1.66 -0.09"}}, "run_times": ["a search for a fragment's poses with the learned potential PET-MAD (72 atoms): 374 s on 16 vCPUs (AMD EPYC).", "a search for a step's saddles with the learned potential PET-MAD (72 atoms): 849 s on 16 vCPUs (AMD EPYC).", "rev-vdW-DF2 search for a saddle and its ends in our DFT code, with the learned potential PET-MAD choosing the steps (72 atoms): 361 s on 16 vCPUs (AMD EPYC).", "rev-vdW-DF2 relaxation of a slab in our DFT code (64 atoms): 17 s on 16 vCPUs (AMD EPYC).", "rev-vdW-DF2 single point on a slab in our DFT code, with a search for lower electronic states, 3 runs (64 to 72 atoms): 14 to 490 s each on 16 vCPUs (AMD EPYC, Intel Xeon).", "r²SCAN+rVV10 single point on a slab in our DFT code, with a search for lower electronic states, 2 runs (64 to 72 atoms): 59 to 105 s each on 16 vCPUs (AMD EPYC, Intel Xeon).", "optB88-vdW single point on a slab in our DFT code, with a search for lower electronic states, 2 runs (64 to 72 atoms): 23 to 32 s each on 16 vCPUs (AMD EPYC).", "RPBE single point on a slab in our DFT code, with a search for lower electronic states, 2 runs (64 to 72 atoms): 12 to 24 s each on 16 vCPUs (AMD EPYC).", "searches for saddles and their ends with a learned potential, and not DFT (72 atoms): 17 s on one shared H100.", "rev-vdW-DF2 force constants of an adsorbate by finite differences in our DFT code, 2 runs (72 atoms): 327 to 800 s each on 16 vCPUs (Intel Xeon)."]}